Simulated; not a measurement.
{"formula": "Cs3AmSb2O6", "space_group": "P-3m1", "property": "electric field gradients and quadrupole couplings", "method": {"name": "r²SCAN", "program": "dft", "known_error": "In our tests on 74 crystals, none a known magnet or with a U, 83 quadrupole couplings lay typically 10% from the measured ones, but small ones can be far off, and in four salts with nearly degenerate d orbitals Fe's Mössbauer splittings were mostly 1.6 to 3 times too large."}, "notes": ["The gradients are for atoms at rest. Vzz is the tensor's principal value of largest size. A coupling is the size of eQVzz/h, for the isotope's tabulated quadrupole moment Q (Stone, IAEA, INDC(NDS)-0833, 2021). A site's number counts its element's sites in the structure's order.", "Spin–orbit coupling is left out, which can move the gradients at and beside Am and Sb. In our tests it moved some heavy elements' by next to nothing, and Bi's in Bi₂Se₃ by over half.", "The gradients are those of the magnetic state, whose order, uneven filling of the orbitals or slight distortion can give a site a gradient or an asymmetry that the structure's symmetry forbids. Where it makes a site's atoms differ, the largest is given. An NQR line leaves out the hyperfine field of that order, which would split it.", "The remaining notes are on the crystal's structure and ground state.", "Nearly all the compounds of Am from which the hull is built are copies of like elements' compounds, so a missing competing phase is likelier than usual.", "A partly filled 5f shell has several states in r²SCAN, and a calculation can end in one that is up to 0.1 eV per atom above the lowest, with another gap and another ranking of the magnetic orders. In our tests against measurement, r²SCAN bound trivalent americium too weakly, by about 0.8 eV for each Am atom, and tetravalent by 0.4. So it can make americium divalent where it really isn't.", "The ground state's moments on americium are the spins alone, without the orbital moments that spin–orbit coupling brings. In trivalent americium, the usual kind, the orbital moment cancels the spin, so americium may really have no moment.", "r²SCAN puts the filled 5f levels of americium too high and the empty ones too low, so the real gap may be much wider than r²SCAN's, as it was by 1.5 to 2 eV in our tests of three dioxides.", "The ground state's two gaps alone don't show whether spin–orbit coupling has inverted the bands.", "With spin–orbit coupling a gap in r²SCAN is usually too narrow, unless the bands are inverted, so it needn't be nearer the real one than the gap without.", "r²SCAN can choose the wrong magnetic order, or give one to a crystal that really has none."], "caution": "The crystal's structure or ground state is in some doubt; see the notes after the results.", "values": {"sites": {"Cs1": {"Vzz_1e21_V_per_m2": -14.9, "asymmetry": 0.0, "isotope": "133Cs", "quadrupole_coupling_size_MHz": 1.23, "highest_NQR_line_MHz": 0.264}, "Cs2": {"Vzz_1e21_V_per_m2": 10.3, "asymmetry": 0.0, "isotope": "133Cs", "quadrupole_coupling_size_MHz": 0.857, "highest_NQR_line_MHz": 0.184}, "Am": {"Vzz_1e21_V_per_m2": null}, "Sb": {"Vzz_1e21_V_per_m2": -28.5, "asymmetry": 0.0, "Vzz_axis": "along c", "isotope": "121Sb", "quadrupole_coupling_size_MHz": 374, "highest_NQR_line_MHz": 112}, "O": {"Vzz_1e21_V_per_m2": 8.33, "asymmetry": 0.02, "isotope": "17O", "quadrupole_coupling_size_MHz": 5.16, "highest_NQR_line_MHz": 1.55}}}, "structure": {"cell": {"a": 6.358, "c": 7.9}, "sites": [["Cs", "1a", 0, 0, 0], ["Cs", "2d", "1/3", "2/3", 0.3286], ["Am", "1b", 0, 0, 0.5], ["Sb", "2d", "1/3", "2/3", 0.7849], ["O", "6i", 0.1765, 0.8235, 0.6717]], "relaxed_in": "r²SCAN", "starting_structure": "a guess, made by putting other elements into another crystal's structure, with its cell estimated from like compounds, by learned potentials and a fit to DFT's volumes"}, "ground_state": {"method": "r²SCAN", "program": "dft", "energy_above_hull_meV_per_atom": 0, "magnetic_order": "ferromagnetic", "kind_of_order_is_decided_in_this_method": false}, "notes_on_the_results": {"notes": ["In 10²¹ V/m², Vzz comes out as +3.65 (asymmetry 0.00) at Am. That isn't given as a value, since the f shell may be partly filled, and this calculation can't be relied on for which of its orbitals are filled.", "By Löwdin's projections, Sb's p orbital along the axis of Vzz holds 0.97 electrons, and the two across it 0.58 each on average. These counts move charge from anions to cations, so they compare only between sites with like neighbours, and to about 0.03 electron. In our tests such counts followed large changes of a gradient, but not always those of about 10%.", "The remaining notes are on the crystal's structure and ground state.", "The magnetic order is undecided, since the lowest states are too close to rank with confidence.", "The gap depends on the order: in r²SCAN and on the same k-points, another state, with opposed spins and no net moment, has a gap that is 0.05 eV wider."]}, "run_times": {"this_property": ["r²SCAN single point with electric field gradients (12 atoms, 144 k-points, spin-polarised): 59 s on 4 vCPUs (Intel Xeon).", "r²SCAN single point (12 atoms, 144 k-points, spin-polarised): 53 s on 4 vCPUs (Intel Xeon).", "Together these used 7.5 vCPU-minutes."]}}